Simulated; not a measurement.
{"formula": "Gd4Zr3O12", "space_group": "P1", "property": "electric field gradients and quadrupole couplings", "method": {"name": "r²SCAN", "program": "dft", "known_error": "In our tests on 74 crystals, none a known magnet or with a U, 83 quadrupole couplings lay typically 10% from the measured ones, but small ones can be far off, and in four salts with nearly degenerate d orbitals Fe's Mössbauer splittings were mostly 1.6 to 3 times too large."}, "notes": ["The gradients are for atoms at rest. Vzz is the tensor's principal value of largest size. A coupling is the size of eQVzz/h, for the isotope's tabulated quadrupole moment Q (Stone, IAEA, INDC(NDS)-0833, 2021). A site's number counts its element's sites in the structure's order.", "Spin–orbit coupling is left out, which can move the gradients at and beside Gd. In our tests it moved some heavy elements' by next to nothing, and Bi's in Bi₂Se₃ by over half.", "The gradient at Gd1, Gd2, Gd3 and Gd4 is less sure than the known error says: in our tests on three metals, Gd's was 0.4 to 1.6 times the measured one.", "The gradients are those of the magnetic state, whose order, uneven filling of the orbitals or slight distortion can give a site a gradient or an asymmetry that the structure's symmetry forbids. Where it makes a site's atoms differ, the largest is given. An NQR line leaves out the hyperfine field of that order, which would split it.", "The remaining notes are on the crystal's structure and ground state.", "The gap in r²SCAN is typically 20 to 30% too narrow, by our tests.", "r²SCAN can choose the wrong magnetic order, or give one to a crystal that really has none."], "caution": "Some of these results are doubtful; see the notes after them.", "values": {"sites": {"Gd1": {"Vzz_1e21_V_per_m2": -11.4, "asymmetry": 0.84, "isotope": "155Gd", "quadrupole_coupling_size_MHz": 350, "highest_NQR_line_MHz": 195}, "Gd2": {"Vzz_1e21_V_per_m2": -14.8, "asymmetry": 0.38, "isotope": "155Gd", "quadrupole_coupling_size_MHz": 454, "highest_NQR_line_MHz": 232}, "Gd3": {"Vzz_1e21_V_per_m2": 17.5, "asymmetry": 0.58, "isotope": "155Gd", "quadrupole_coupling_size_MHz": 536, "highest_NQR_line_MHz": 282}, "Gd4": {"Vzz_1e21_V_per_m2": -13.7, "asymmetry": 0.16, "isotope": "155Gd", "quadrupole_coupling_size_MHz": 421, "highest_NQR_line_MHz": 211}, "Zr1": {"Vzz_1e21_V_per_m2": 7.57, "asymmetry": 0.68, "isotope": "91Zr", "quadrupole_coupling_size_MHz": 32.2, "highest_NQR_line_MHz": 8.98}, "Zr2": {"Vzz_1e21_V_per_m2": 12.8, "asymmetry": 0.06, "isotope": "91Zr", "quadrupole_coupling_size_MHz": 54.4, "highest_NQR_line_MHz": 16.3}, "Zr3": {"Vzz_1e21_V_per_m2": 10.8, "asymmetry": 0.76, "isotope": "91Zr", "quadrupole_coupling_size_MHz": 46.1, "highest_NQR_line_MHz": 12.7}, "O1": {"Vzz_1e21_V_per_m2": 1.87, "asymmetry": 0.31, "Vzz_axis": "at 88° to its shortest bond (to Zr)", "isotope": "17O", "quadrupole_coupling_size_MHz": 1.16, "highest_NQR_line_MHz": 0.341}, "O2": {"Vzz_1e21_V_per_m2": 2.21, "asymmetry": 0.93, "Vzz_axis": "along c", "isotope": "17O", "quadrupole_coupling_size_MHz": 1.37, "highest_NQR_line_MHz": 0.367}, "O3": {"Vzz_1e21_V_per_m2": -2.01, "asymmetry": 0.95, "Vzz_axis": "at 32° to its shortest bond (to Zr)", "isotope": "17O", "quadrupole_coupling_size_MHz": 1.24, "highest_NQR_line_MHz": 0.331}, "O4": {"Vzz_1e21_V_per_m2": 1.99, "asymmetry": 0.91, "Vzz_axis": "at 73° to its shortest bond (to Zr)", "isotope": "17O", "quadrupole_coupling_size_MHz": 1.23, "highest_NQR_line_MHz": 0.33}, "O5": {"Vzz_1e21_V_per_m2": 1.94, "asymmetry": 0.62, "Vzz_axis": "at 81° to its shortest bond (to Zr)", "isotope": "17O", "quadrupole_coupling_size_MHz": 1.2, "highest_NQR_line_MHz": 0.339}, "O6": {"Vzz_1e21_V_per_m2": -1.64, "asymmetry": 0.98, "isotope": "17O", "quadrupole_coupling_size_MHz": 1.01, "highest_NQR_line_MHz": 0.269}, "O7": {"Vzz_1e21_V_per_m2": 2.29, "asymmetry": 0.97, "Vzz_axis": "at 80° to its shortest bond (to Zr)", "isotope": "17O", "quadrupole_coupling_size_MHz": 1.42, "highest_NQR_line_MHz": 0.376}, "O8": {"Vzz_1e21_V_per_m2": -2.39, "asymmetry": 0.78, "Vzz_axis": "at 26° to its shortest bond (to Zr)", "isotope": "17O", "quadrupole_coupling_size_MHz": 1.48, "highest_NQR_line_MHz": 0.406}, "O9": {"Vzz_1e21_V_per_m2": 1.73, "asymmetry": 0.95, "Vzz_axis": "at 90° to its shortest bond (to Zr)", "isotope": "17O", "quadrupole_coupling_size_MHz": 1.07, "highest_NQR_line_MHz": 0.285}, "O10": {"Vzz_1e21_V_per_m2": 2.05, "asymmetry": 0.64, "Vzz_axis": "at 63° to its shortest bond (to Zr)", "isotope": "17O", "quadrupole_coupling_size_MHz": 1.27, "highest_NQR_line_MHz": 0.356}, "O11": {"Vzz_1e21_V_per_m2": -2.93, "asymmetry": 0.7, "Vzz_axis": "at 73° to its shortest bond (to Zr)", "isotope": "17O", "quadrupole_coupling_size_MHz": 1.81, "highest_NQR_line_MHz": 0.504}, "O12": {"Vzz_1e21_V_per_m2": -2.29, "asymmetry": 0.93, "Vzz_axis": "at 80° to its shortest bond (to Zr)", "isotope": "17O", "quadrupole_coupling_size_MHz": 1.42, "highest_NQR_line_MHz": 0.379}}}, "structure": {"cell": {"a": 6.436, "b": 6.451, "c": 6.45, "alpha": 98.64, "beta": 99.85, "gamma": 99.16}, "sites": [["Gd", "1a", 0, 0, 0], ["Gd", "1a", 0.0926, 0.558, 0.254], ["Gd", "1a", 0.5329, 0.3015, 0.1723], ["Gd", "1a", 0.6974, 0.8347, 0.4734], ["Zr", "1a", 0.2514, 0.0898, 0.5564], ["Zr", "1a", 0.3866, 0.6921, 0.8578], ["Zr", "1a", 0.7775, 0.3944, 0.7242], ["O", "1a", 0.0728, 0.6033, 0.895], ["O", "1a", 0.2147, 0.2568, 0.302], ["O", "1a", 0.322, 0.7774, 0.5518], ["O", "1a", 0.3385, 0.0048, 0.9349], ["O", "1a", 0.4441, 0.3763, 0.7714], ["O", "1a", 0.4631, 0.6404, 0.1716], ["O", "1a", 0.5698, 0.1387, 0.4783], ["O", "1a", 0.7074, 0.7452, 0.8079], ["O", "1a", 0.8141, 0.5067, 0.4468], ["O", "1a", 0.8194, 0.2851, 0.0212], ["O", "1a", 0.9794, 0.1396, 0.6794], ["O", "1a", 0.988, 0.8807, 0.3076]], "relaxed_in": "r²SCAN", "starting_structure": "a guess, made by putting other elements into another crystal's structure, and relaxing or resizing it with learned potentials"}, "ground_state": {"method": "r²SCAN", "program": "dft", "energy_above_hull_meV_per_atom": 10, "magnetic_order": "ferrimagnetic"}, "notes_on_the_results": {"notes": ["By Löwdin's projections, O11's p orbital along the axis of Vzz holds 1.70 electrons, and the two across it 1.65 each on average; O12's p orbital along the axis of Vzz holds 1.68 electrons, and the two across it 1.65 each on average; O8's p orbital along the axis of Vzz holds 1.69 electrons, and the two across it 1.66 each on average. These counts move charge from anions to cations, so they compare only between sites with like neighbours, and to about 0.03 electron. In our tests an imbalance of under 0.2 electron followed the gradient poorly.", "Where the asymmetry is near 1, Vzz's sign and axis say little.", "The remaining notes are on the crystal's structure and ground state.", "The crystal lies 10 meV per atom above another structure of this formula, one built by analogy with a form of Y₄Zr₃O₁₂, in space group P-1.", "Its opposed Gd moments are equal, as in an antiferromagnet, and it counts as ferrimagnetic only because no symmetry relates their sites."]}, "run_times": {"this_property": ["r²SCAN single point with electric field gradients (19 atoms, 168 k-points, spin-polarised): 77 s on 16 vCPUs (AMD EPYC).", "r²SCAN single point (19 atoms, 168 k-points, spin-polarised): 85 s on 16 vCPUs (AMD EPYC).", "Together these used 43 vCPU-minutes."]}}